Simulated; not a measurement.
{"formula": "Ba2Sr3LaTe6", "space_group": "C2/m", "property": "Bader charges", "method": {"name": "r²SCAN+rVV10, with Bader's analysis of the density", "program": "our DFT code", "known_error": "In our tests on over 100 crystals, our DFT code's and VASP's mean charges of an element differed by 0.01 e in the median, and by about 0.3 e at most, in perchlorates, where our DFT code's match a calculation with all the electrons."}, "notes": ["A Bader charge is not an oxidation state: in a salt it's usually smaller, and in an alloy it also counts how the atoms share the space.", "Our own script averages the atoms' charges, and gives any maximum of the density on a bond between two like atoms of a non-metal or metalloid to those atoms.", "Electrons between the atoms, as in an electride, count as an atom's unless the density has a maximum there.", "The values leave out spin–orbit coupling."], "structure": {"cell": {"a": 20.732, "b": 4.74, "c": 9.562, "beta": 103.12}, "sites": [["Ba", "4i", 0.3339, 0, 0.1657], ["Sr", "2a", 0, 0, 0], ["Sr", "4i", 0.3319, 0, 0.6653], ["La", "2c", 0, 0, 0.5], ["Te", "4i", 0.1632, 0, 0.5727], ["Te", "4i", 0.1632, 0, 0.0927], ["Te", "4i", 0.4964, 0, 0.7408]], "relaxed_in": "r²SCAN+rVV10", "starting_structure": "a calculated one from the Alexandria database"}, "values": {"mean_charges_e": {"Ba": 1.35, "Sr": 1.46, "La": 1.66, "Te": -1.46}, "mean_basin_volumes_Å3": {"Ba": 28.6, "Sr": 20.9, "La": 25.8, "Te": 52.0}}, "ground_state": {"method": "r²SCAN+rVV10", "program": "our DFT code", "energy_above_hull_meV_per_atom": 34, "magnetic_order": "none"}, "notes_on_the_results": {"notes": ["The remaining notes are on the crystal's structure and ground state.", "The ground state's Fermi level lies about 0.6 eV above a gap of about 1.7 eV, with 1 electron between them for every 12 atoms."]}, "run_times": {"this_property": ["Our DFT code, r²SCAN+rVV10 single point with Bader charges (12 atoms, 240 k-points): 30 s on 16 vCPUs (AMD EPYC)."]}}